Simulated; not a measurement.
{"formula": "TiSi", "space_group": "Pnma", "property": "surface energy and work function", "of": {"face": "(1 0 0)", "termination": "Ti, with Si at 0.86 Å beneath it as cut"}, "method": {"name": "r²SCAN on a slab", "program": "dft", "known_error": "In our r²SCAN tests, work functions were 0.2 eV too low on average and up to 0.7 (37 faces of 16 crystals), and five elements' mean surface energies within 21% of measurement; compounds' are untested."}, "notes": ["The surface stress is rough: in our test on one face of a metal, it went from 0.8 to 1.9 N/m with the mesh and the thickness.", "The cut breaks 33.1 Ti–Si (2.57 to 2.76 Å) and 33.1 Ti–Ti (3.23 to 3.48 Å) bonds per nm², for the two new faces together.", "The slab is bare and stoichiometric. A learned potential (PET-OMat) chose its cut and starting positions, from which r²SCAN relaxed it. A reconstruction may have been missed, and no other thickness was tried."], "values": {"surface_energy_J_per_m2": 2.48, "work_function_eV": 2.89, "tensile_surface_stress_averaged_over_directions_N_per_m": -1.3, "outer_atoms_move_out_from_slab_middle_A": {"Ti": -0.34}}, "structure": {"cell": {"a": 6.513, "b": 3.628, "c": 4.99}, "sites": [["Ti", "4c", 0.1759, 0.25, 0.1282], ["Si", "4c", 0.044, 0.25, 0.6449]], "relaxed_in": "r²SCAN", "starting_structure": "a calculated one from the Materials Project", "slab": {"atoms": 16, "thickness_A": 13.0, "surface_cell": {"a": 3.63, "b": 4.99, "gamma": 90.0}}}, "ground_state": {"method": "r²SCAN", "program": "dft", "energy_above_hull_meV_per_atom": 0, "magnetic_order": "none"}, "run_times": {"this_property": ["The learned potential PET-OMat, first guess at the structure, which DFT may not use (8 atoms): 11 s on 4 vCPUs (AMD EPYC).", "The learned potential PET-OMat, screening and relaxations of candidate slabs, 3 runs (at most 112 atoms): from 25 s (1 face) to 1.8 min (13 faces) on 16 vCPUs, summing to 2.6 min.", "r²SCAN relaxation in a fixed cell, 3 runs (cell with vacuum): from 41 s (24 atoms, 60 k-points, 4 steps) to 63 s (40 atoms, 32 k-points, 3 steps) on 16 vCPUs (AMD EPYC), summing to 2.8 min.", "r²SCAN single point, 6 runs: from 5 s (8 atoms, 1,650 k-points) to 40 s (40 atoms, 66 k-points, cell with vacuum) on 16 vCPUs, summing to 2.0 min.", "Together these used 2.0 vCPU-hours.", "These runs were for 3 cuts of its faces together."]}}